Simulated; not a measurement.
{"formula": "Ba2Pd12Sn7", "space_group": "P-3", "property": "orbital make-up of the electronic states", "method": {"name": "r²SCAN, with Löwdin's projections of the states", "program": "our DFT code", "known_error": "In our tests on 61 crystals, our DFT code and VASP agreed within 0.05 eV on a centre and 1 point on a share nine times in ten, but another choice of orbitals often changes a share by 10 to 60% of itself, and typically moves a centre by 0.1 eV, or by 0.3 for an early metal's d and 0.7 for a metal's p."}, "notes": ["Our DFT code projects the states on free atoms' orbitals, made orthogonal by Löwdin's method, and our own script averages over energy, so counts and shares are approximate.", "A shell's centre is the mean energy of the middle 80% of its filled states, over all its element's atoms, and its marks are the means around their 10% and 90% points. Its count includes its share of the bonds, so a formally empty shell has one too.", "Energies are from the Fermi level, and states are counted down to −12 eV, or −17 for Ba 5p, Sn 5s and Sn 5p. A shell may have gaps between its marks, so its centre is a mean and needn't be a level. Weight in a distant band can pull a mark far out, and the centre too.", "Densities of states are of both spins, and are converged to about 5%, except beside narrow peaks and in dips. Those at the Fermi level are averaged over about 0.1 eV, so beside a steep edge they take in its tail.", "The rest of the states lies in shells that aren't named, such as most elements' outer s, or in no orbital, as between the atoms. Most metals' empty p shells aren't projected on, so their neighbours' counts and shares take in part of that weight.", "The empty d shell of Ba is projected on for the shares, and not for the counts.", "The d shell of Ba is wide enough to take in part of the neighbours' states, so its weight at the Fermi level can be too high.", "These states are calculated without spin–orbit coupling, which would split Ba 5p and Sn 5p."], "structure": {"cell": {"a": 10.758, "c": 4.288}, "sites": [["Ba", "2d", "1/3", "2/3", 0.2586], ["Pd", "6g", 0.0582, 0.4356, 0.7434], ["Pd", "6g", 0.123, 0.2557, 0.2705], ["Sn", "1a", 0, 0, 0], ["Sn", "6g", 0.1048, 0.7093, 0.7633]], "relaxed_in": "r²SCAN", "starting_structure": "a calculated one from the Alexandria database"}, "values": {"filled_shells": {"Ba 5p": {"electrons_per_atom": 5.9, "centre_eV": -13.35, "lower_mark_eV": -13.5, "upper_mark_eV": -12.1}, "Pd 4d": {"electrons_per_atom": 9.4, "centre_eV": -3.04, "lower_mark_eV": -4.5, "upper_mark_eV": -1.8}, "Sn 5s": {"electrons_per_atom": 1.5, "centre_eV": -7.65, "lower_mark_eV": -9.0, "upper_mark_eV": -1.8}, "Sn 5p": {"electrons_per_atom": 2.7, "centre_eV": -3.17, "lower_mark_eV": -5.3, "upper_mark_eV": -0.4}}, "states_at_the_fermi_level_per_eV_per_atom": 0.51, "mean_states_per_eV_per_atom_in_ranges_from_the_fermi_level": {"−1.5 to 0 eV": 0.46, "−0.3 to 0 eV": 0.58, "0 to 0.3 eV": 0.44, "0 to 1.5 eV": 0.39}, "shares_at_the_fermi_level_percent": {"Sn 5p": 41, "Pd 4d": 32, "Ba 5d": 11, "Sn 5s": 5, "the rest": 11}, "states_at_the_fermi_level_per_eV_per_atom_of_its_element": {"Ba 5d": 0.59, "Pd 4d": 0.28, "Sn 5s": 0.081, "Sn 5p": 0.62}}, "ground_state": {"method": "r²SCAN", "program": "our DFT code", "energy_above_hull_meV_per_atom": 51, "magnetic_order": "none"}, "notes_on_the_results": {"notes": ["Within 1.5 eV of the Fermi level the density of states, per eV and atom and averaged over about 0.1 eV, is highest (0.60) at −0.25 eV. Within 1.5 eV of the Fermi level it is lowest (0.28) at +1.00 eV."]}, "run_times": {"this_property": ["Our DFT code, r²SCAN single point with density of states, 2 runs (21 atoms, 128 k-points, 735-point k-mesh for the density of states): 2.4 to 2.5 min each on 16 vCPUs (Intel Xeon).", "Of these, the runs added for the analysis of the shells (methods run: r²SCAN) used 39 vCPU-minutes.", "Of these, the runs added for the analysis of the Fermi level (methods run: r²SCAN) used 39 vCPU-minutes.", "A calculation may also rest on runs that weren't added for it."]}}